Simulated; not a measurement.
{"formula": "NiPt12In3", "space_group": "P4/mmm", "property": "orbital make-up of the electronic states", "method": {"name": "r²SCAN, with Löwdin's projections of the states", "program": "our DFT code", "known_error": "In our tests on 61 crystals, our DFT code and VASP agreed within 0.05 eV on a centre and 1 point on a share nine times in ten, but another choice of orbitals often changes a share by 10 to 60% of itself, and typically moves a centre by 0.1 eV, or by 0.3 for an early metal's d and 0.7 for a metal's p."}, "notes": ["Our DFT code projects the states on free atoms' orbitals, made orthogonal by Löwdin's method, and our own script averages over energy, so counts and shares are approximate.", "A shell's centre is the mean energy of the middle 80% of its filled states, over all its element's atoms, and its marks are the means around their 10% and 90% points. Its count includes its share of the bonds, so a formally empty shell has one too.", "Energies are from the Fermi level, and states are counted down to −12 eV, or −17 for In 5s and In 5p. A shell may have gaps between its marks, so its centre is a mean and needn't be a level. Weight in a distant band can pull a mark far out, and the centre too.", "Densities of states are of both spins, and are converged to about 5%, except beside narrow peaks and in dips. Those at the Fermi level are averaged over about 0.1 eV, so beside a steep edge they take in its tail.", "The rest of the states lies in shells that aren't named, such as most elements' outer s, or in no orbital, as between the atoms. Most metals' empty p shells aren't projected on, so their neighbours' counts and shares take in part of that weight.", "These states are calculated without spin–orbit coupling, which would split In 5p and Pt 5d.", "The remaining notes are on the crystal's structure and ground state.", "r²SCAN can give a metal moments that are too large, or that the real one lacks, and can choose the wrong order."], "caution": "The crystal's structure or ground state is in some doubt; see the notes after the results.", "values": {"filled_shells": {"Ni 3d": {"electrons_per_atom": 8.6, "centre_eV": -2.37, "lower_mark_eV": -4.5, "upper_mark_eV": -0.7}, "Pt 5d": {"electrons_per_atom": 9.0, "centre_eV": -3.25, "lower_mark_eV": -5.7, "upper_mark_eV": -1.0}, "In 5s": {"electrons_per_atom": 1.1, "centre_eV": -6.56, "lower_mark_eV": -9.3, "upper_mark_eV": -0.7}, "In 5p": {"electrons_per_atom": 2.1, "centre_eV": -4.78, "lower_mark_eV": -7.7, "upper_mark_eV": -1.7}}, "states_at_the_fermi_level_per_eV_per_atom": 0.83, "mean_states_per_eV_per_atom_in_ranges_from_the_fermi_level": {"−1.5 to 0 eV": 1.02, "−0.3 to 0 eV": 0.83, "0 to 0.3 eV": 0.7, "0 to 1.5 eV": 0.35}, "shares_at_the_fermi_level_percent": {"Pt 5d": 81, "Ni 3d": 7, "In 5s": 3, "In 5p": 2, "the rest": 8}, "states_at_the_fermi_level_per_eV_per_atom_of_its_element": {"Ni 3d": 0.88, "Pt 5d": 0.89, "In 5s": 0.12, "In 5p": 0.092}}, "structure": {"cell": {"a": 3.989, "c": 15.832}, "sites": [["Ni", "1a", 0, 0, 0], ["Pt", "1c", 0.5, 0.5, 0], ["Pt", "1d", 0.5, 0.5, 0.5], ["Pt", "2h", 0.5, 0.5, 0.2442], ["Pt", "4i", 0, 0.5, 0.1161], ["Pt", "4i", 0, 0.5, 0.3722], ["In", "1b", 0, 0, 0.5], ["In", "2g", 0, 0, 0.2448]], "relaxed_in": "r²SCAN", "starting_structure": "a calculated one from the Alexandria database"}, "ground_state": {"method": "r²SCAN", "program": "our DFT code", "energy_above_hull_meV_per_atom": 17, "magnetic_order": "antiferromagnetic"}, "notes_on_the_results": {"notes": ["Within 1.5 eV of the Fermi level the density of states, per eV and atom and averaged over about 0.1 eV, is highest (1.48) at the lower end of that range. Within 1.5 eV of the Fermi level it is lowest (0.099) at +1.15 eV.", "The remaining notes are on the crystal's structure and ground state.", "In its magnetic order, a distortion strains the crystal by up to 0.4% and shifts atoms by up to 0.02 Å, which is averaged out in the structure that is given."]}, "run_times": {"this_property": ["Our DFT code, r²SCAN single point with density of states (32 atoms, 225 k-points, 1,296-point k-mesh for the density of states, spin-polarised): 6.1 min on 16 vCPUs (AMD EPYC)."]}}